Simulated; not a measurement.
{"material": "amorphous Hf₀.₅Sc₀.₅O₁.₀₇N₀.₄₆ on GaN", "family": "amorphous insulators on GaN and silicon carbide", "design": {"channel": "GaN", "host": "Sc", "guest": "Hf", "share": 0.5, "nitrogen": 0.3}, "what": "one periodic stack of amorphous Hf₀.₅Sc₀.₅O₁.₀₇N₀.₄₆ and GaN(0001), with two interfaces", "formula": "Ga120Hf22Sc22H18N142O53", "method": "Quenched from the melt with the learned potential PET-MAD, and partly relaxed in r²SCAN with the channel's inner planes held. The barriers use this stack's line-up, HSE06 edges for the channel, and dielectric-dependent PBE0 edges for the vibrating glass. The channel is two mirrored halves, whose backs are capped with hydrogen and face each other across a gap.", "check_against_measurements": {"summary": "Barriers for holes were compared with 18 photoemission values from three groups, mostly of simple oxides on GaN. A change of insulator within one group's values was 0.63 eV off, against 1.03 eV for predicting no change, but among the metal oxides alone it was hardly better than predicting no change. Barriers for electrons failed the same check (1.6 eV off, no better than no change), and oxynitrides, the interface's own dipole and the other properties are unchecked.", "properties": {"barrier for holes": {"bar": "missed, with an error in a change of 0.63 eV, where 0.5 was allowed and predicting no change gives 1.03", "least_change_taken_as_resolved": "0.65 eV"}}, "failed": {"barrier for electrons": "an error in a change of 1.63 eV, against a bar of 0.50 and 1.60 for predicting no change"}}, "known_limit": "Against 12 measured cases on GaN and SiC, ten of this method's conduction edges were within about 0.8 eV, as often high as low. MgO's was about 3 eV too low, and that of an oxide of Al and Ti 1.5 eV too high. So a change in the barrier for electrons between insulators was no better than predicting none.", "caveats": ["By our own rule, a cell is partly crystallised if its cations' strongest Bragg peak is over half a perfect crystal's. Glassy ones have 0.15 to 0.4 of it, and some lie between.", "The hybrid's gaps of these glasses can miss those of real films by about 2 eV either way. Silica's is 9.9 eV against a measured 8.9 (Afanas'ev and Stesmans, 2000), and MgO's barriers on GaN are 2.3 eV for holes and 0.1 for electrons, against a measured 1.2 and 2.8 (Supardan and colleagues, 2019)."], "against_photoemission": "This very pair wasn't compared. In the check's HfO₂ on GaN, the barrier for holes is 0.31 eV above the median of 2 series of measurements (whose values span 1.3 eV). Nitrogen moves the valence edge, and this design may miss by another amount.", "quench_ps": 13.8, "partly_crystallised": false, "strongest_bragg_peak_of_the_cations": 0.451, "barriers_ev": {"electrons": 1.214, "holes": -0.215}, "r2scan_gap_at_one_k_point_ev": 1.76, "largest_force_left_ev_angstrom": 0.086, "structure_from_learned_potential": {"lattice_angstrom": [[9.567, 5.524, 0.0], [-9.567, 5.524, 0.0], [0.0, 0.0, 44.418]], "sites_fractional": [["Ga", 0.9976, 0.5051, 0.6318], ["Ga", 0.164, 0.8387, 0.6301], ["Ga", 0.9971, 0.0058, 0.6293], ["Ga", 0.1639, 0.3399, 0.6309], ["Ga", 0.3335, 0.6734, 0.6318], ["Ga", 0.3321, 0.1734, 0.6294], ["Ga", 0.5, 0.5086, 0.6321], ["Ga", 0.6633, 0.8376, 0.632], ["Ga", 0.4981, 0.0059, 0.6304], ["Ga", 0.6666, 0.3392, 0.6313], ["Ga", 0.8307, 0.6722, 0.6322], ["Ga", 0.8304, 0.1725, 0.6322], ["N", 0.1652, 0.6711, 0.6178], ["N", 0.331, 0.0054, 0.6167], ["N", 0.1649, 0.1732, 0.6169], ["N", 0.3322, 0.5049, 0.6176], ["N", 0.4975, 0.8384, 0.617], ["N", 0.5001, 0.3407, 0.6177], ["N", 0.6645, 0.6714, 0.6169], ["N", 0.8304, 0.0054, 0.617], ["N", 0.6657, 0.1731, 0.6167], ["N", 0.8323, 0.5053, 0.6174], ["N", 0.9968, 0.8383, 0.6166], ["N", 0.9978, 0.3389, 0.6173], ["Ga", 0.1666, 0.6668, 0.5733], ["Ga", 0.3333, 0.0003, 0.5727], ["Ga", 0.1663, 0.1675, 0.5726], ["Ga", 0.3336, 0.5007, 0.5733], ["Ga", 0.4999, 0.8337, 0.5731], ["Ga", 0.5008, 0.335, 0.5731], ["Ga", 0.6665, 0.6673, 0.5733], ["Ga", 0.8323, 0.0005, 0.5731], ["Ga", 0.667, 0.1676, 0.573], ["Ga", 0.8334, 0.5008, 0.5733], ["Ga", 0.9991, 0.8334, 0.5728], ["Ga", 0.9994, 0.3339, 0.5732], ["N", 0.0, 0.5, 0.5588], ["N", 0.1667, 0.8333, 0.5588], ["N", 0.0, 0.0, 0.5588], ["N", 0.1667, 0.3333, 0.5588], ["N", 0.3333, 0.6667, 0.5588], ["N", 0.3333, 0.1667, 0.5588], ["N", 0.5, 0.5, 0.5588], ["N", 0.6667, 0.8333, 0.5588], ["N", 0.5, 0.0, 0.5588], ["N", 0.6667, 0.3333, 0.5588], ["N", 0.8333, 0.6667, 0.5588], ["N", 0.8333, 0.1667, 0.5588], ["Ga", 0.0, 0.5, 0.5147], ["Ga", 0.1667, 0.8333, 0.5147], ["Ga", 0.0, 0.0, 0.5147], ["Ga", 0.1667, 0.3333, 0.5147], ["Ga", 0.3333, 0.6667, 0.5147], ["Ga", 0.3333, 0.1667, 0.5147], ["Ga", 0.5, 0.5, 0.5147], ["Ga", 0.6667, 0.8333, 0.5147], ["Ga", 0.5, 0.0, 0.5147], ["Ga", 0.6667, 0.3333, 0.5147], ["Ga", 0.8333, 0.6667, 0.5147], ["Ga", 0.8333, 0.1667, 0.5147], ["N", 0.1667, 0.6667, 0.5003], ["N", 0.3333, 1.0, 0.5003], ["N", 0.1667, 0.1667, 0.5003], ["N", 0.3333, 0.5, 0.5003], ["N", 0.5, 0.8333, 0.5003], ["N", 0.5, 0.3333, 0.5003], ["N", 0.6667, 0.6667, 0.5003], ["N", 0.8333, 1.0, 0.5003], ["N", 0.6667, 0.1667, 0.5003], ["N", 0.8333, 0.5, 0.5003], ["N", 0.0, 0.8333, 0.5003], ["N", 1.0, 0.3333, 0.5003], ["Ga", 0.1667, 0.6667, 0.4563], ["Ga", 0.3333, 1.0, 0.4563], ["Ga", 0.1667, 0.1667, 0.4563], ["Ga", 0.3333, 0.5, 0.4563], ["Ga", 0.5, 0.8333, 0.4563], ["Ga", 0.5, 0.3333, 0.4563], ["Ga", 0.6667, 0.6667, 0.4563], ["Ga", 0.8333, 1.0, 0.4563], ["Ga", 0.6667, 0.1667, 0.4563], ["Ga", 0.8333, 0.5, 0.4563], ["Ga", 0.0, 0.8333, 0.4563], ["Ga", 1.0, 0.3333, 0.4563], ["N", 0.0, 0.5, 0.4418], ["N", 0.1667, 0.8333, 0.4418], ["N", 0.0, 0.0, 0.4418], ["N", 0.1667, 0.3333, 0.4418], ["N", 0.3333, 0.6667, 0.4418], ["N", 0.3333, 0.1667, 0.4418], ["N", 0.5, 0.5, 0.4418], ["N", 0.6667, 0.8333, 0.4418], ["N", 0.5, 0.0, 0.4418], ["N", 0.6667, 0.3333, 0.4418], ["N", 0.8333, 0.6667, 0.4418], ["N", 0.8333, 0.1667, 0.4418], ["Ga", 0.0, 0.5, 0.3978], ["Ga", 0.1667, 0.8333, 0.3978], ["Ga", 0.0, 0.0, 0.3978], ["Ga", 0.1667, 0.3333, 0.3978], ["Ga", 0.3333, 0.6667, 0.3978], ["Ga", 0.3333, 0.1667, 0.3978], ["Ga", 0.5, 0.5, 0.3978], ["Ga", 0.6667, 0.8333, 0.3978], ["Ga", 0.5, 0.0, 0.3978], ["Ga", 0.6667, 0.3333, 0.3978], ["Ga", 0.8333, 0.6667, 0.3978], ["Ga", 0.8333, 0.1667, 0.3978], ["N", 0.1667, 0.6667, 0.3834], ["N", 0.3333, 1.0, 0.3834], ["N", 0.1667, 0.1667, 0.3834], ["N", 0.3333, 0.5, 0.3834], ["N", 0.5, 0.8333, 0.3834], ["N", 0.5, 0.3333, 0.3834], ["N", 0.6667, 0.6667, 0.3834], ["N", 0.8333, 1.0, 0.3834], ["N", 0.6667, 0.1667, 0.3834], ["N", 0.8333, 0.5, 0.3834], ["N", 0.0, 0.8333, 0.3834], ["N", 1.0, 0.3333, 0.3834], ["H", 0.3333, 1.0, 0.3604], ["H", 0.1667, 0.1667, 0.3604], ["H", 0.3333, 0.5, 0.3604], ["H", 0.5, 0.8333, 0.3604], ["H", 0.6667, 0.6667, 0.3604], ["H", 0.6667, 0.1667, 0.3604], ["H", 0.8333, 0.5, 0.3604], ["H", 0.0, 0.8333, 0.3604], ["H", 1.0, 0.3333, 0.3604], ["Ga", 0.0075, 0.5047, 0.9992], ["Ga", 0.1745, 0.8339, 0.9978], ["Ga", 0.0079, 0.0019, 0.0007], ["Ga", 0.1731, 0.334, 0.9995], ["Ga", 0.3372, 0.668, 0.0003], ["Ga", 0.3378, 0.1678, 0.9991], ["Ga", 0.5062, 0.5042, 0.0004], ["Ga", 0.6739, 0.8361, 0.0019], ["Ga", 0.5055, 0.0036, 0.0011], ["Ga", 0.673, 0.3362, 0.9992], ["Ga", 0.84, 0.6693, 0.9999], ["Ga", 0.8373, 0.1697, 0.0013], ["N", 0.1715, 0.669, 0.0147], ["N", 0.3377, 0.0013, 0.0141], ["N", 0.172, 0.1677, 0.0145], ["N", 0.3378, 0.5014, 0.0147], ["N", 0.5061, 0.8365, 0.0145], ["N", 0.5051, 0.3352, 0.0131], ["N", 0.6741, 0.6699, 0.0148], ["N", 0.8408, 0.0033, 0.0146], ["N", 0.6707, 0.17, 0.0148], ["N", 0.8388, 0.5024, 0.0138], ["N", 0.007, 0.8348, 0.0137], ["N", 0.0061, 0.3367, 0.0132], ["Ga", 0.1671, 0.6673, 0.0583], ["Ga", 0.3332, 0.9998, 0.0582], ["Ga", 0.1676, 0.167, 0.0585], ["Ga", 0.3338, 0.5002, 0.0585], ["Ga", 0.5004, 0.8336, 0.0587], ["Ga", 0.5006, 0.3333, 0.0579], ["Ga", 0.6677, 0.6668, 0.0588], ["Ga", 0.8346, 0.0005, 0.0588], ["Ga", 0.6669, 0.1672, 0.0587], ["Ga", 0.8342, 0.5003, 0.0581], ["Ga", 0.0013, 0.8334, 0.0581], ["Ga", 0.0015, 0.3345, 0.0581], ["N", 0.0, 0.5, 0.0729], ["N", 0.1667, 0.8333, 0.0729], ["N", 0.0, 0.0, 0.0729], ["N", 0.1667, 0.3333, 0.0729], ["N", 0.3333, 0.6667, 0.0729], ["N", 0.3333, 0.1667, 0.0729], ["N", 0.5, 0.5, 0.0729], ["N", 0.6667, 0.8333, 0.0729], ["N", 0.5, 0.0, 0.0729], ["N", 0.6667, 0.3333, 0.0729], ["N", 0.8333, 0.6667, 0.0729], ["N", 0.8333, 0.1667, 0.0729], ["Ga", 0.0, 0.5, 0.1169], ["Ga", 0.1667, 0.8333, 0.1169], ["Ga", 0.0, 0.0, 0.1169], ["Ga", 0.1667, 0.3333, 0.1169], ["Ga", 0.3333, 0.6667, 0.1169], ["Ga", 0.3333, 0.1667, 0.1169], ["Ga", 0.5, 0.5, 0.1169], ["Ga", 0.6667, 0.8333, 0.1169], ["Ga", 0.5, 0.0, 0.1169], ["Ga", 0.6667, 0.3333, 0.1169], ["Ga", 0.8333, 0.6667, 0.1169], ["Ga", 0.8333, 0.1667, 0.1169], ["N", 0.1667, 0.6667, 0.1314], ["N", 0.3333, 1.0, 0.1314], ["N", 0.1667, 0.1667, 0.1314], ["N", 0.3333, 0.5, 0.1314], ["N", 0.5, 0.8333, 0.1314], ["N", 0.5, 0.3333, 0.1314], ["N", 0.6667, 0.6667, 0.1314], ["N", 0.8333, 1.0, 0.1314], ["N", 0.6667, 0.1667, 0.1314], ["N", 0.8333, 0.5, 0.1314], ["N", 0.0, 0.8333, 0.1314], ["N", 1.0, 0.3333, 0.1314], ["Ga", 0.1667, 0.6667, 0.1754], ["Ga", 0.3333, 1.0, 0.1754], ["Ga", 0.1667, 0.1667, 0.1754], ["Ga", 0.3333, 0.5, 0.1754], ["Ga", 0.5, 0.8333, 0.1754], ["Ga", 0.5, 0.3333, 0.1754], ["Ga", 0.6667, 0.6667, 0.1754], ["Ga", 0.8333, 1.0, 0.1754], ["Ga", 0.6667, 0.1667, 0.1754], ["Ga", 0.8333, 0.5, 0.1754], ["Ga", 0.0, 0.8333, 0.1754], ["Ga", 1.0, 0.3333, 0.1754], ["N", 0.0, 0.5, 0.1898], ["N", 0.1667, 0.8333, 0.1898], ["N", 0.0, 0.0, 0.1898], ["N", 0.1667, 0.3333, 0.1898], ["N", 0.3333, 0.6667, 0.1898], ["N", 0.3333, 0.1667, 0.1898], ["N", 0.5, 0.5, 0.1898], ["N", 0.6667, 0.8333, 0.1898], ["N", 0.5, 0.0, 0.1898], ["N", 0.6667, 0.3333, 0.1898], ["N", 0.8333, 0.6667, 0.1898], ["N", 0.8333, 0.1667, 0.1898], ["Ga", 0.0, 0.5, 0.2339], ["Ga", 0.1667, 0.8333, 0.2339], ["Ga", 0.0, 0.0, 0.2339], ["Ga", 0.1667, 0.3333, 0.2339], ["Ga", 0.3333, 0.6667, 0.2339], ["Ga", 0.3333, 0.1667, 0.2339], ["Ga", 0.5, 0.5, 0.2339], ["Ga", 0.6667, 0.8333, 0.2339], ["Ga", 0.5, 0.0, 0.2339], ["Ga", 0.6667, 0.3333, 0.2339], ["Ga", 0.8333, 0.6667, 0.2339], ["Ga", 0.8333, 0.1667, 0.2339], ["N", 0.1667, 0.6667, 0.2483], ["N", 0.3333, 1.0, 0.2483], ["N", 0.1667, 0.1667, 0.2483], ["N", 0.3333, 0.5, 0.2483], ["N", 0.5, 0.8333, 0.2483], ["N", 0.5, 0.3333, 0.2483], ["N", 0.6667, 0.6667, 0.2483], ["N", 0.8333, 1.0, 0.2483], ["N", 0.6667, 0.1667, 0.2483], ["N", 0.8333, 0.5, 0.2483], ["N", 0.0, 0.8333, 0.2483], ["N", 1.0, 0.3333, 0.2483], ["H", 0.3333, 1.0, 0.2713], ["H", 0.1667, 0.1667, 0.2713], ["H", 0.3333, 0.5, 0.2713], ["H", 0.5, 0.8333, 0.2713], ["H", 0.6667, 0.6667, 0.2713], ["H", 0.6667, 0.1667, 0.2713], ["H", 0.8333, 0.5, 0.2713], ["H", 0.0, 0.8333, 0.2713], ["H", 1.0, 0.3333, 0.2713], ["O", 0.1576, 0.3436, 0.6737], ["N", 0.8314, 0.1818, 0.6749], ["Sc", 0.6507, 0.3436, 0.8084], ["Hf", 0.7585, 0.901, 0.8677], ["O", 0.2725, 0.344, 0.7905], ["Sc", 0.9827, 0.7998, 0.8104], ["N", 0.0035, 0.675, 0.9034], ["N", 0.6959, 0.0102, 0.9048], ["Hf", 0.1803, 0.6571, 0.9299], ["O", 0.4836, 0.1885, 0.7845], ["O", 0.3314, 0.15, 0.9574], ["N", 0.522, 0.1478, 0.901], ["Hf", 0.8459, 0.4958, 0.9289], ["O", 0.8221, 0.1506, 0.9597], ["Hf", 0.173, 0.0092, 0.6962], ["O", 0.0835, 0.4864, 0.784], ["Hf", 0.5517, 0.0323, 0.8676], ["O", 0.8369, 0.85, 0.9083], ["Sc", 0.3471, 0.4899, 0.9361], ["O", 0.6724, 0.0029, 0.7877], ["Sc", 0.3285, 0.3589, 0.6994], ["O", 0.8586, 0.8396, 0.7773], ["N", 0.558, 0.844, 0.8531], ["O", 0.4948, 0.5127, 0.6752], ["O", 0.1486, 0.849, 0.6717], ["N", 0.3436, 0.6721, 0.9579], ["O", 0.3906, 0.9163, 0.7828], ["Hf", 0.694, 0.6241, 0.7696], ["N", 0.6744, 0.6915, 0.7269], ["O", 0.6851, 0.8452, 0.9588], ["N", 0.1827, 0.9889, 0.9051], ["N", 0.5748, 0.7048, 0.7879], ["Sc", 0.4931, 0.6831, 0.7034], ["O", 0.5446, 0.8643, 0.73], ["Sc", 0.1335, 0.3639, 0.7627], ["Hf", 0.8287, 0.6078, 0.8666], ["Hf", 0.6923, 0.1848, 0.9279], ["O", 0.1486, 0.6781, 0.7257], ["O", 0.523, 0.5293, 0.9593], ["O", 0.1621, 0.1811, 0.7249], ["Hf", 0.9837, 0.1791, 0.6988], ["O", 0.0103, 0.0004, 0.9573], ["Sc", 0.1698, 0.8298, 0.8679], ["N", 0.3077, 0.4999, 0.7261], ["O", 0.8185, 0.7668, 0.8479], ["O", 0.3261, 0.1795, 0.6721], ["Hf", 0.4331, 0.5176, 0.8108], ["Hf", 0.3887, 0.6474, 0.8709], ["O", 0.1982, 0.3257, 0.9585], ["Hf", 0.492, 0.3685, 0.8746], ["Sc", 0.9918, 0.6801, 0.6997], ["Sc", 0.3269, 0.0564, 0.8172], ["O", 0.0174, 0.8675, 0.7225], ["N", 0.1948, 0.0422, 0.7793], ["Hf", 0.5114, 0.8335, 0.9367], ["Hf", 0.8552, 0.0213, 0.9339], ["O", 0.0044, 0.6653, 0.8402], ["N", 0.7759, 0.3012, 0.7798], ["Hf", 0.3515, 0.0168, 0.9294], ["Sc", 0.6653, 0.5129, 0.7], ["O", 0.5201, 0.6869, 0.9093], ["Hf", 0.696, 0.8797, 0.7575], ["Sc", 0.3621, 0.2456, 0.7629], ["O", 0.3643, 0.8411, 0.9085], ["Sc", 0.4931, 0.1755, 0.6972], ["Sc", 0.1934, 0.178, 0.9286], ["Hf", 0.924, 0.512, 0.7672], ["N", 0.8303, 0.5164, 0.727], ["O", 0.2189, 0.6724, 0.8628], ["O", 0.0033, 0.3507, 0.7238], ["Sc", 0.1285, 0.1941, 0.8235], ["N", 0.8266, 0.6753, 0.6746], ["O", 0.328, 0.032, 0.7236], ["O", 0.3309, 0.6643, 0.674], ["N", 0.854, 0.3398, 0.9041], ["Sc", 0.651, 0.0081, 0.6952], ["O", 0.6406, 0.1568, 0.8328], ["Hf", 0.8373, 0.1937, 0.8102], ["O", 0.8097, 0.5638, 0.7944], ["O", 0.3653, 0.9441, 0.8477], ["O", 0.4778, 0.3328, 0.7225], ["O", 0.517, 0.0086, 0.9578], ["O", 0.0034, 0.021, 0.673], ["O", 0.5046, 0.0278, 0.6717], ["O", 0.924, 0.365, 0.8386], ["O", 0.8448, 0.6699, 0.957], ["O", 0.5392, 0.4388, 0.7849], ["O", 0.1283, 0.948, 0.8368], ["O", 0.0156, 0.1656, 0.9086], ["Sc", 0.6764, 0.6574, 0.9316], ["O", 0.9962, 0.5114, 0.6749], ["Hf", 0.0268, 0.84, 0.9307], ["Sc", 0.2243, 0.8693, 0.757], ["N", 0.6587, 0.8397, 0.6744], ["O", 0.3306, 0.6251, 0.819], ["O", 0.646, 0.1684, 0.7219], ["O", 0.3527, 0.3383, 0.9076], ["N", 0.4645, 0.5209, 0.8552], ["Sc", 0.108, 0.5425, 0.8299], ["Hf", 0.82, 0.8379, 0.6963], ["Hf", 0.1749, 0.5386, 0.702], ["O", 0.3797, 0.2356, 0.8401], ["O", 0.6634, 0.3463, 0.6745], ["O", 0.1444, 0.3512, 0.8492], ["O", 0.0179, 0.5249, 0.957], ["N", 0.997, 0.175, 0.787], ["N", 0.6951, 0.5202, 0.9038], ["Hf", 0.9698, 0.2725, 0.8761], ["O", 0.2351, 0.5317, 0.9055], ["N", 0.1818, 0.8326, 0.955], ["Sc", 0.8224, 0.344, 0.7014], ["O", 0.6754, 0.4366, 0.8479], ["Sc", 0.0213, 0.0272, 0.7594], ["Sc", 0.4801, 0.825, 0.8088], ["Sc", 0.5857, 0.1052, 0.7651], ["N", 0.8474, 0.0101, 0.7258], ["N", 0.8805, 0.0932, 0.849], ["O", 0.0645, 0.7257, 0.7799], ["O", 0.7034, 0.3374, 0.9577]]}, "structure_after_r2scan": {"lattice_angstrom": [[9.567, 5.524, 0.0], [-9.567, 5.524, 0.0], [0.0, 0.0, 44.418]], "sites_fractional": [["Ga", 0.9983, 0.501, 0.6319], ["Ga", 0.1644, 0.8343, 0.6304], ["Ga", 0.9978, 0.0015, 0.6297], ["Ga", 0.1646, 0.3361, 0.6312], ["Ga", 0.3339, 0.6694, 0.6328], ["Ga", 0.3324, 0.169, 0.6297], ["Ga", 0.5005, 0.5046, 0.6324], ["Ga", 0.6636, 0.8327, 0.6326], ["Ga", 0.4987, 0.0017, 0.6308], ["Ga", 0.6668, 0.3348, 0.6314], ["Ga", 0.8309, 0.6675, 0.6325], ["Ga", 0.8309, 0.1677, 0.6324], ["N", 0.1662, 0.6675, 0.6179], ["N", 0.3315, 0.0014, 0.6168], ["N", 0.1655, 0.1695, 0.6169], ["N", 0.3328, 0.5018, 0.6178], ["N", 0.4976, 0.8341, 0.6173], ["N", 0.5002, 0.3367, 0.6177], ["N", 0.6648, 0.6673, 0.6169], ["N", 0.8311, 0.001, 0.6171], ["N", 0.6659, 0.1691, 0.6168], ["N", 0.8329, 0.5011, 0.6174], ["N", 0.9978, 0.8347, 0.6167], ["N", 0.9986, 0.3353, 0.6173], ["Ga", 0.1669, 0.6664, 0.5736], ["Ga", 0.3334, 1.0, 0.5729], ["Ga", 0.1663, 0.1672, 0.5729], ["Ga", 0.3337, 0.5006, 0.5736], ["Ga", 0.4998, 0.8331, 0.5735], ["Ga", 0.5008, 0.3346, 0.5734], ["Ga", 0.6666, 0.6669, 0.5735], ["Ga", 0.8324, 1.0, 0.5733], ["Ga", 0.667, 0.1672, 0.5732], ["Ga", 0.8334, 0.5004, 0.5735], ["Ga", 0.9991, 0.833, 0.573], ["Ga", 0.9995, 0.3334, 0.5734], ["N", 0.0, 0.5, 0.5588], ["N", 0.1667, 0.8333, 0.5588], ["N", 0.0, 0.0, 0.5588], ["N", 0.1667, 0.3333, 0.5588], ["N", 0.3333, 0.6667, 0.5588], ["N", 0.3333, 0.1667, 0.5588], ["N", 0.5, 0.5, 0.5588], ["N", 0.6667, 0.8333, 0.5588], ["N", 0.5, 0.0, 0.5588], ["N", 0.6667, 0.3333, 0.5588], ["N", 0.8333, 0.6667, 0.5588], ["N", 0.8333, 0.1667, 0.5588], ["Ga", 0.0, 0.5, 0.5147], ["Ga", 0.1667, 0.8333, 0.5147], ["Ga", 0.0, 0.0, 0.5147], ["Ga", 0.1667, 0.3333, 0.5147], ["Ga", 0.3333, 0.6667, 0.5147], ["Ga", 0.3333, 0.1667, 0.5147], ["Ga", 0.5, 0.5, 0.5147], ["Ga", 0.6667, 0.8333, 0.5147], ["Ga", 0.5, 0.0, 0.5147], ["Ga", 0.6667, 0.3333, 0.5147], ["Ga", 0.8333, 0.6667, 0.5147], ["Ga", 0.8333, 0.1667, 0.5147], ["N", 0.1667, 0.6667, 0.5003], ["N", 0.3333, 1.0, 0.5003], ["N", 0.1667, 0.1667, 0.5003], ["N", 0.3333, 0.5, 0.5003], ["N", 0.5, 0.8333, 0.5003], ["N", 0.5, 0.3333, 0.5003], ["N", 0.6667, 0.6667, 0.5003], ["N", 0.8333, 1.0, 0.5003], ["N", 0.6667, 0.1667, 0.5003], ["N", 0.8333, 0.5, 0.5003], ["N", 0.0, 0.8333, 0.5003], ["N", 1.0, 0.3333, 0.5003], ["Ga", 0.1667, 0.6667, 0.4563], ["Ga", 0.3333, 1.0, 0.4563], ["Ga", 0.1667, 0.1667, 0.4563], ["Ga", 0.3333, 0.5, 0.4563], ["Ga", 0.5, 0.8333, 0.4563], ["Ga", 0.5, 0.3333, 0.4563], ["Ga", 0.6667, 0.6667, 0.4563], ["Ga", 0.8333, 1.0, 0.4563], ["Ga", 0.6667, 0.1667, 0.4563], ["Ga", 0.8333, 0.5, 0.4563], ["Ga", 0.0, 0.8333, 0.4563], ["Ga", 1.0, 0.3333, 0.4563], ["N", 0.0, 0.5, 0.4418], ["N", 0.1667, 0.8333, 0.4418], ["N", 0.0, 0.0, 0.4418], ["N", 0.1667, 0.3333, 0.4418], ["N", 0.3333, 0.6667, 0.4418], ["N", 0.3333, 0.1667, 0.4418], ["N", 0.5, 0.5, 0.4418], ["N", 0.6667, 0.8333, 0.4418], ["N", 0.5, 0.0, 0.4418], ["N", 0.6667, 0.3333, 0.4418], ["N", 0.8333, 0.6667, 0.4418], ["N", 0.8333, 0.1667, 0.4418], ["Ga", 0.0, 0.5, 0.3978], ["Ga", 0.1667, 0.8333, 0.3978], ["Ga", 0.0, 0.0, 0.3978], ["Ga", 0.1667, 0.3333, 0.3978], ["Ga", 0.3333, 0.6667, 0.3978], ["Ga", 0.3333, 0.1667, 0.3978], ["Ga", 0.5, 0.5, 0.3978], ["Ga", 0.6667, 0.8333, 0.3978], ["Ga", 0.5, 0.0, 0.3978], ["Ga", 0.6667, 0.3333, 0.3978], ["Ga", 0.8333, 0.6667, 0.3978], ["Ga", 0.8333, 0.1667, 0.3978], ["N", 0.1667, 0.6667, 0.3834], ["N", 0.3333, 1.0, 0.3834], ["N", 0.1667, 0.1667, 0.3834], ["N", 0.3333, 0.5, 0.3834], ["N", 0.5, 0.8333, 0.3834], ["N", 0.5, 0.3333, 0.3834], ["N", 0.6667, 0.6667, 0.3834], ["N", 0.8333, 1.0, 0.3834], ["N", 0.6667, 0.1667, 0.3834], ["N", 0.8333, 0.5, 0.3834], ["N", 0.0, 0.8333, 0.3834], ["N", 1.0, 0.3333, 0.3834], ["H", 0.3333, 1.0, 0.3604], ["H", 0.1667, 0.1667, 0.3604], ["H", 0.3333, 0.5, 0.3604], ["H", 0.5, 0.8333, 0.3604], ["H", 0.6667, 0.6667, 0.3604], ["H", 0.6667, 0.1667, 0.3604], ["H", 0.8333, 0.5, 0.3604], ["H", 0.0, 0.8333, 0.3604], ["H", 1.0, 0.3333, 0.3604], ["Ga", 0.0024, 0.5011, 0.9994], ["Ga", 0.1696, 0.83, 0.9978], ["Ga", 0.0034, 0.9981, 0.001], ["Ga", 0.1691, 0.3301, 0.9992], ["Ga", 0.3317, 0.6629, 0.9999], ["Ga", 0.3333, 0.164, 0.999], ["Ga", 0.5009, 0.4997, 0.0005], ["Ga", 0.6679, 0.8313, 0.002], ["Ga", 0.5007, 0.9993, 0.0013], ["Ga", 0.669, 0.3326, 0.9997], ["Ga", 0.8349, 0.6651, 0.0001], ["Ga", 0.8333, 0.1657, 0.0017], ["N", 0.1671, 0.6651, 0.0149], ["N", 0.3338, 0.9983, 0.0143], ["N", 0.1682, 0.1643, 0.0146], ["N", 0.3334, 0.4972, 0.0149], ["N", 0.5009, 0.8321, 0.0147], ["N", 0.5011, 0.3313, 0.0134], ["N", 0.6694, 0.6656, 0.015], ["N", 0.8362, 0.9988, 0.0149], ["N", 0.6668, 0.1661, 0.0151], ["N", 0.8348, 0.499, 0.0143], ["N", 0.0023, 0.831, 0.014], ["N", 0.0025, 0.3334, 0.0134], ["Ga", 0.1667, 0.6669, 0.0582], ["Ga", 0.3327, 0.9995, 0.058], ["Ga", 0.1673, 0.1668, 0.0583], ["Ga", 0.3331, 0.4997, 0.0583], ["Ga", 0.4995, 0.8329, 0.0586], ["Ga", 0.4999, 0.3327, 0.0578], ["Ga", 0.6672, 0.6663, 0.0587], ["Ga", 0.8341, 0.9998, 0.0588], ["Ga", 0.6663, 0.1668, 0.0587], ["Ga", 0.8338, 0.5, 0.0582], ["Ga", 0.0008, 0.8328, 0.058], ["Ga", 0.0013, 0.3343, 0.0579], ["N", 0.0, 0.5, 0.0729], ["N", 0.1667, 0.8333, 0.0729], ["N", 0.0, 0.0, 0.0729], ["N", 0.1667, 0.3333, 0.0729], ["N", 0.3333, 0.6667, 0.0729], ["N", 0.3333, 0.1667, 0.0729], ["N", 0.5, 0.5, 0.0729], ["N", 0.6667, 0.8333, 0.0729], ["N", 0.5, 0.0, 0.0729], ["N", 0.6667, 0.3333, 0.0729], ["N", 0.8333, 0.6667, 0.0729], ["N", 0.8333, 0.1667, 0.0729], ["Ga", 0.0, 0.5, 0.1169], ["Ga", 0.1667, 0.8333, 0.1169], ["Ga", 0.0, 0.0, 0.1169], ["Ga", 0.1667, 0.3333, 0.1169], ["Ga", 0.3333, 0.6667, 0.1169], ["Ga", 0.3333, 0.1667, 0.1169], ["Ga", 0.5, 0.5, 0.1169], ["Ga", 0.6667, 0.8333, 0.1169], ["Ga", 0.5, 0.0, 0.1169], ["Ga", 0.6667, 0.3333, 0.1169], ["Ga", 0.8333, 0.6667, 0.1169], ["Ga", 0.8333, 0.1667, 0.1169], ["N", 0.1667, 0.6667, 0.1314], ["N", 0.3333, 1.0, 0.1314], ["N", 0.1667, 0.1667, 0.1314], ["N", 0.3333, 0.5, 0.1314], ["N", 0.5, 0.8333, 0.1314], ["N", 0.5, 0.3333, 0.1314], ["N", 0.6667, 0.6667, 0.1314], ["N", 0.8333, 1.0, 0.1314], ["N", 0.6667, 0.1667, 0.1314], ["N", 0.8333, 0.5, 0.1314], ["N", 0.0, 0.8333, 0.1314], ["N", 1.0, 0.3333, 0.1314], ["Ga", 0.1667, 0.6667, 0.1754], ["Ga", 0.3333, 1.0, 0.1754], ["Ga", 0.1667, 0.1667, 0.1754], ["Ga", 0.3333, 0.5, 0.1754], ["Ga", 0.5, 0.8333, 0.1754], ["Ga", 0.5, 0.3333, 0.1754], ["Ga", 0.6667, 0.6667, 0.1754], ["Ga", 0.8333, 1.0, 0.1754], ["Ga", 0.6667, 0.1667, 0.1754], ["Ga", 0.8333, 0.5, 0.1754], ["Ga", 0.0, 0.8333, 0.1754], ["Ga", 1.0, 0.3333, 0.1754], ["N", 0.0, 0.5, 0.1898], ["N", 0.1667, 0.8333, 0.1898], ["N", 0.0, 0.0, 0.1898], ["N", 0.1667, 0.3333, 0.1898], ["N", 0.3333, 0.6667, 0.1898], ["N", 0.3333, 0.1667, 0.1898], ["N", 0.5, 0.5, 0.1898], ["N", 0.6667, 0.8333, 0.1898], ["N", 0.5, 0.0, 0.1898], ["N", 0.6667, 0.3333, 0.1898], ["N", 0.8333, 0.6667, 0.1898], ["N", 0.8333, 0.1667, 0.1898], ["Ga", 0.0, 0.5, 0.2339], ["Ga", 0.1667, 0.8333, 0.2339], ["Ga", 0.0, 0.0, 0.2339], ["Ga", 0.1667, 0.3333, 0.2339], ["Ga", 0.3333, 0.6667, 0.2339], ["Ga", 0.3333, 0.1667, 0.2339], ["Ga", 0.5, 0.5, 0.2339], ["Ga", 0.6667, 0.8333, 0.2339], ["Ga", 0.5, 0.0, 0.2339], ["Ga", 0.6667, 0.3333, 0.2339], ["Ga", 0.8333, 0.6667, 0.2339], ["Ga", 0.8333, 0.1667, 0.2339], ["N", 0.1667, 0.6667, 0.2483], ["N", 0.3333, 1.0, 0.2483], ["N", 0.1667, 0.1667, 0.2483], ["N", 0.3333, 0.5, 0.2483], ["N", 0.5, 0.8333, 0.2483], ["N", 0.5, 0.3333, 0.2483], ["N", 0.6667, 0.6667, 0.2483], ["N", 0.8333, 1.0, 0.2483], ["N", 0.6667, 0.1667, 0.2483], ["N", 0.8333, 0.5, 0.2483], ["N", 0.0, 0.8333, 0.2483], ["N", 1.0, 0.3333, 0.2483], ["H", 0.3333, 1.0, 0.2713], ["H", 0.1667, 0.1667, 0.2713], ["H", 0.3333, 0.5, 0.2713], ["H", 0.5, 0.8333, 0.2713], ["H", 0.6667, 0.6667, 0.2713], ["H", 0.6667, 0.1667, 0.2713], ["H", 0.8333, 0.5, 0.2713], ["H", 0.0, 0.8333, 0.2713], ["H", 1.0, 0.3333, 0.2713], ["O", 0.1595, 0.3351, 0.6737], ["N", 0.8329, 0.1709, 0.6748], ["Sc", 0.6523, 0.3465, 0.8081], ["Hf", 0.7406, 0.896, 0.8689], ["O", 0.2788, 0.3307, 0.7889], ["Sc", 0.9938, 0.8071, 0.8108], ["N", 0.993, 0.6681, 0.9042], ["N", 0.6761, 0.9921, 0.9079], ["Hf", 0.1674, 0.6473, 0.93], ["O", 0.4896, 0.1898, 0.7813], ["O", 0.3213, 0.1439, 0.9576], ["N", 0.5157, 0.139, 0.9014], ["Hf", 0.8339, 0.4873, 0.9285], ["O", 0.8126, 0.1408, 0.9608], ["Hf", 0.1744, 0.999, 0.6968], ["O", 0.0783, 0.4619, 0.7833], ["Hf", 0.5643, 0.042, 0.8666], ["O", 0.8231, 0.8367, 0.9091], ["Sc", 0.3365, 0.4827, 0.9353], ["O", 0.683, 0.0043, 0.7892], ["Sc", 0.3309, 0.3505, 0.6989], ["O", 0.8629, 0.8318, 0.7774], ["N", 0.5434, 0.8335, 0.854], ["O", 0.4957, 0.5036, 0.6749], ["O", 0.1512, 0.8402, 0.672], ["N", 0.3297, 0.6605, 0.9577], ["O", 0.3998, 0.9179, 0.7844], ["Hf", 0.6984, 0.621, 0.77], ["N", 0.6755, 0.6798, 0.7268], ["O", 0.6691, 0.8333, 0.9595], ["N", 0.1722, 0.9835, 0.9057], ["N", 0.5783, 0.7028, 0.7883], ["Sc", 0.4941, 0.6746, 0.705], ["O", 0.5504, 0.8571, 0.7312], ["Sc", 0.1347, 0.3458, 0.7629], ["Hf", 0.8204, 0.619, 0.8677], ["Hf", 0.6818, 0.1762, 0.9294], ["O", 0.1388, 0.6593, 0.728], ["O", 0.5098, 0.5207, 0.9597], ["O", 0.1666, 0.172, 0.7252], ["Hf", 0.9849, 0.1683, 0.6989], ["O", 0.9993, 0.992, 0.9582], ["Sc", 0.1705, 0.8355, 0.8693], ["N", 0.3112, 0.4918, 0.726], ["O", 0.8163, 0.7792, 0.8473], ["O", 0.3266, 0.1685, 0.6722], ["Hf", 0.4302, 0.5098, 0.8099], ["Hf", 0.3753, 0.6376, 0.87], ["O", 0.1893, 0.3191, 0.9584], ["Hf", 0.49, 0.3674, 0.8748], ["Sc", 0.9929, 0.67, 0.6996], ["Sc", 0.3601, 0.0563, 0.8173], ["O", 0.0191, 0.8555, 0.7227], ["N", 0.1959, 0.0221, 0.7796], ["Hf", 0.4986, 0.8263, 0.9357], ["Hf", 0.8413, 0.0088, 0.935], ["O", 0.9967, 0.6768, 0.8426], ["N", 0.7833, 0.2972, 0.7807], ["Hf", 0.3424, 0.0117, 0.9297], ["Sc", 0.6658, 0.5029, 0.7005], ["O", 0.5041, 0.6746, 0.9093], ["Hf", 0.7025, 0.8797, 0.7596], ["Sc", 0.3579, 0.2285, 0.7611], ["O", 0.3439, 0.8287, 0.9098], ["Sc", 0.4949, 0.1658, 0.6978], ["Sc", 0.1819, 0.1717, 0.9273], ["Hf", 0.9287, 0.5011, 0.7658], ["N", 0.8311, 0.5031, 0.726], ["O", 0.2122, 0.6713, 0.8607], ["O", 0.0042, 0.3388, 0.7234], ["Sc", 0.165, 0.1695, 0.8245], ["N", 0.8285, 0.6668, 0.6747], ["O", 0.329, 0.0237, 0.7242], ["O", 0.3296, 0.656, 0.6747], ["N", 0.8416, 0.3289, 0.9053], ["Sc", 0.6517, 0.9981, 0.6959], ["O", 0.598, 0.1567, 0.8298], ["Hf", 0.8651, 0.2014, 0.8096], ["O", 0.821, 0.5616, 0.7923], ["O", 0.3664, 0.9426, 0.8509], ["O", 0.4798, 0.3247, 0.7218], ["O", 0.5042, 0.9993, 0.9586], ["O", 0.0061, 0.012, 0.6731], ["O", 0.5061, 0.0187, 0.6719], ["O", 0.9581, 0.3762, 0.8384], ["O", 0.8328, 0.6631, 0.9576], ["O", 0.5464, 0.4398, 0.7856], ["O", 0.1378, 0.9602, 0.837], ["O", 0.9965, 0.1504, 0.9093], ["Sc", 0.6635, 0.65, 0.9324], ["O", 0.9995, 0.5041, 0.6746], ["Hf", 0.0153, 0.8327, 0.9315], ["Sc", 0.2296, 0.8611, 0.7593], ["N", 0.6591, 0.8302, 0.6748], ["O", 0.3258, 0.6161, 0.8182], ["O", 0.6501, 0.1615, 0.722], ["O", 0.3471, 0.332, 0.9073], ["N", 0.4557, 0.5137, 0.8546], ["Sc", 0.1053, 0.5756, 0.8247], ["Hf", 0.8198, 0.8275, 0.6969], ["Hf", 0.1745, 0.5275, 0.7029], ["O", 0.3797, 0.2339, 0.838], ["O", 0.6639, 0.3365, 0.6742], ["O", 0.1202, 0.2667, 0.8531], ["O", 0.0049, 0.5183, 0.9576], ["N", 0.0018, 0.1569, 0.7875], ["N", 0.6821, 0.5134, 0.9038], ["Hf", 0.9614, 0.2666, 0.8766], ["O", 0.2181, 0.5203, 0.9044], ["N", 0.1709, 0.8264, 0.9555], ["Sc", 0.8234, 0.3339, 0.7008], ["O", 0.6784, 0.4464, 0.8472], ["Sc", 0.0243, 0.0157, 0.7592], ["Sc", 0.483, 0.8168, 0.8091], ["Sc", 0.6014, 0.1099, 0.7664], ["N", 0.8518, 0.0018, 0.7261], ["N", 0.8114, 0.0925, 0.8523], ["O", 0.0885, 0.7101, 0.7872], ["O", 0.695, 0.3314, 0.9584]]}, "definitions": "The barrier for holes is the channel's valence edge less the insulator's, and that for electrons is the insulator's conduction edge less the channel's. By our own rule, the glass's valence edge passes over one filled level for every 20 anions, which in oxides usually puts it 0.2 to 0.7 eV under the highest, and with nitrogen can put it further. Its conduction edge passes over up to as many empty levels that are spread over fewer than ten atoms.", "run_times": ["r²SCAN and HSE06 on the channel's crystal (4 atoms): 11 s on 16 vCPUs (Intel Xeon).", "melt, quench and vibrations of the glass with PET-MAD, 6 runs (106 atoms): 1,974 to 2,204 s each on 4 vCPUs (AMD EPYC).", "r²SCAN relaxation of the glass in the DFT code, 6 runs (106 atoms): 288 to 618 s each on 16 vCPUs (Intel Xeon).", "levels of the glass in the DFT code, once with HSE06 and twice with dielectric-dependent PBE0, 6 runs (106 atoms): 526 to 1,512 s each on 16 vCPUs (Intel Xeon).", "melt and quench of the insulator on the channel with PET-MAD, 10 runs (287 atoms): 548 to 1,653 s each on 16 vCPUs (AMD EPYC, Intel Xeon).", "r²SCAN relaxation of the stack in the DFT code, 10 runs (377 atoms): 414 to 1,389 s each on 16 vCPUs (Intel Xeon)."]}